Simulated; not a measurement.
{"formula": "Mg11Ag4Zn9", "space_group": "Cmmm", "property": "plasma frequency and Fermi velocity", "method": {"name": "r²SCAN", "program": "The DFT code and BoltzTraP2 26.3.1", "known_error": "In our tests on 28 metals, its plasma frequencies missed the measured ones by 13% in the median and were mostly too high, most of all in the magnets Fe and FeSn, at 1.7 and 2.6 times the measured."}, "notes": ["BoltzTraP2 interpolated the bands from 11368 irreducible k-points. The sums over the Fermi surface are at 300 K, without spin–orbit coupling. The plasma frequency is Drude's, unscreened. All electrons are taken to have one mean free path λ, which isn't calculated. Correlations that make electrons heavier are left out."], "structure": {"cell": {"a": 13.636, "b": 19.249, "c": 3.223}, "sites": [["Mg", "2a", 0, 0, 0], ["Mg", "4g", 0.2283, 0, 0], ["Mg", "4i", 0, 0.1783, 0], ["Mg", "4i", 0, 0.361, 0], ["Mg", "8p", 0.2331, 0.1728, 0], ["Ag", "8q", 0.1531, 0.4162, 0.5], ["Zn", "2c", 0.5, 0, 0.5], ["Zn", "8q", 0.1138, 0.2678, 0.5], ["Zn", "8q", 0.1134, 0.0884, 0.5]], "relaxed_in": "r²SCAN", "starting_structure": "a calculated one from the Alexandria database"}, "values": {"plasma_frequency_eV": 5.97, "rms_fermi_velocity_1e5_m_per_s": 9.13, "resistivity_times_mean_free_path_1e-16_ohm_m2": 13.5, "lowest_plasma_frequency_eV": 5.49, "highest_plasma_frequency_eV": 6.47, "resistivity_times_mean_free_path_along_best_axis_1e-16_ohm_m2": 11.9, "resistivity_times_mean_free_path_along_worst_axis_1e-16_ohm_m2": 15.3}, "ground_state": {"method": "r²SCAN", "program": "dft", "energy_above_hull_meV_per_atom": 88, "magnetic_order": "none"}, "notes_on_the_results": {"notes": ["The plasma frequency is 6.47 eV along c, 5.92 along b and 5.49 along a, with a root mean square of 5.97. On their own k-mesh, these sums have 0.29 states per eV and atom at the Fermi level.", "The resistivity times λ is 11.9 × 10⁻¹⁶ Ω m² along c, 13.9 along b and 15.3 along a, with a harmonic mean of 13.5."]}, "run_times": {"this_property": ["r²SCAN single point with band energies, 29 runs (24 atoms, 108 k-points): from 18 s (bands at 42 k-points) to 3.2 min (bands at 948 k-points) on 16 vCPUs (Intel Xeon), summing to 56 min.", "BoltzTraP2, band interpolation and Boltzmann transport, 5 runs (24 atoms): from 6 s (11 bands, 42 irreducible k-points) to 28 s (11 bands, 1,605 irreducible k-points) on 4 vCPUs (AMD EPYC), summing to 73 s.", "BoltzTraP2, band interpolation and Boltzmann transport, 2 runs (24 atoms, 11 bands): 56 s (4,100 irreducible k-points) and 9.3 min (11,368 irreducible k-points) on 32 vCPUs (AMD EPYC).", "Together these used 20 vCPU-hours."]}}